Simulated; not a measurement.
{"formula": "NbAu2", "space_group": "P6/mmm", "property": "vacancy", "of": {"defect": "Nb vacancy", "charge": 0}, "method": {"name": "r²SCAN supercell, relaxed in a fixed cell", "program": "dft", "known_error": "In 25 pure metals the vacancy's energy was 0.3 eV from the measured one on average and up to 1.1 eV off; no alloy or metallic compound was checked, and of magnetic compounds only two oxides, whose O vacancies were 0.3 and 0.9 eV too high."}, "notes": ["It is in a supercell of 48 atoms that repeats every 9.3 Å.", "In the compound the chemical potential of Nb is at most its element's, and wherever it is lower, the vacancy costs less by as much.", "The values leave out spin–orbit coupling."], "caution": "The crystal's structure or ground state is in some doubt; see the notes after the results.", "values": {"formation_energy_with_its_atom_put_in_its_element_eV": 1.92, "the_same_with_no_atom_moved_eV": 1.93, "element_as": "bcc Nb (space group Im-3m)", "change_of_net_moment_muB": 0.0}, "structure": {"cell": {"a": 4.662, "c": 2.743}, "sites": [["Nb", "1a", 0, 0, 0], ["Au", "2d", "1/3", "2/3", 0.5]], "relaxed_in": "r²SCAN", "starting_structure": "a measured one from the Crystallography Open Database"}, "ground_state": {"method": "r²SCAN", "program": "dft", "energy_above_hull_meV_per_atom": 0, "magnetic_order": "none"}, "notes_on_the_results": {"notes": ["Relaxing moves the nearest atoms: 2 Nb by 0.02 Å outwards on average; 12 Au by 0.01 Å inwards on average.", "A learned potential (PET-OMat) gave DFT its first guess, and found no other low minimum by pushing the atoms around this vacancy.", "The remaining notes are on the crystal's structure and ground state.", "Learned potentials relaxed some other structures of this formula and put them higher, and DFT didn't calculate them, so one may still be lower."]}, "run_times": {"this_property": ["The learned potential PET-OMat, relaxations of a supercell with a vacancy (47 atoms, 1 defect position): 29 s on 16 vCPUs (Intel Xeon).", "r²SCAN relaxation in a fixed cell, 3 runs (3×3×3 k-mesh): from 64 s (47 atoms, 3 steps) to 2.1 min (48 atoms, 3 steps) on 16 vCPUs (AMD EPYC), summing to 5.0 min.", "r²SCAN single point, 5 runs (47 atoms, spin-polarised): from 69 s (3×3×3 k-mesh) to 18 min (294 k-points) on 16 vCPUs, summing to 29 min.", "r²SCAN single point, 2 runs (3 atoms): 1 s (432 k-points) and 5 s (4,704 k-points) on 4 vCPUs (AMD EPYC).", "Together these used 9.1 vCPU-hours.", "Its runs, timed or not, include those on the perfect crystal, but not any shared ones behind its element's energy."]}}